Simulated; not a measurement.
{"formula": "Sr2CuGaO3S", "space_group": "P4/nmm", "property": "quasiparticle band gap", "method": {"name": "G₀W₀ from r²SCAN with the DFT code's correction for the incomplete basis, without phonons or spin–orbit coupling, but for the values that name the coupling", "program": "The DFT code, with the basis correction from", "known_error": "In our tests on 40 compounds of Cu, G₀W₀ from r²SCAN with the basis correction and the self-energy's diagonal alone missed 26 measured band gaps by 0.3 eV on average (by 14% in the median) and by 0.8 at worst, and was too wide in 6 and too narrow in 20. It lay from 0.19 eV below to 0.78 eV above the 14 measured optical gaps, which excitons can lower, and differed from them by 7% in the median. Spin–orbit coupling was included in those tests."}, "notes": ["For the gap with spin–orbit coupling, each band edge is moved as the coupling moves it in r²SCAN.", "Excitons absorb light below this gap: by some tens of meV in a covalent semiconductor, by up to several tenths of an eV in an oxide, and by 1 to 4 eV where molecular ions or separate groups, such as NO₂⁻ or VO₄³⁻, hold them.", "Coordinates of k are in the reciprocal axes of the conventional cell."], "caution": "Some of these results are doubtful; see the notes after them.", "structure": {"origin_choice": 2, "cell": {"a": 3.858, "c": 15.749}, "sites": [["Sr", "2c", 0.25, 0.25, 0.1843], ["Sr", "2c", 0.25, 0.25, 0.4133], ["Cu", "2a", 0.75, 0.25, 0], ["Ga", "2c", 0.25, 0.25, 0.6884], ["O", "2c", 0.25, 0.25, 0.5693], ["O", "4f", 0.75, 0.25, 0.2884], ["S", "2c", 0.25, 0.25, 0.9099]], "relaxed_in": "r²SCAN", "starting_structure": "a calculated one from the Materials Project"}, "values": {"band_gap_eV": 2.47, "gap_type": "direct, or nearly so", "valence_top_at": "Γ", "conduction_bottom_at": "Γ", "least_direct_gap_eV": 2.47, "numerical_error_eV": 0.25, "quasiparticle_weight_at_valence_top": 0.74, "quasiparticle_weight_at_conduction_bottom": 0.82, "gap_between_the_same_states_in_r²SCAN_eV": 1.19, "gap_between_the_same_states_with_bare_exchange_eV": 10.5, "band_gap_with_spin_orbit_eV": 2.45, "least_direct_gap_with_spin_orbit_eV": 2.45}, "measured": ["Measured: band gap 2.43 eV (powder, diffuse reflectance)."], "ground_state": {"method": "r²SCAN", "program": "dft", "energy_above_hull_meV_per_atom": 15, "band_gap_eV": 1.19, "magnetic_order": "none"}, "notes_on_the_results": {"notes": ["Other k-points, in another valley or along a flat band, lie so near an edge in energy that whether the gap is direct is too close to tell. Taken at face value, the valence band is 0.05 eV lower at a point near k = (0.12, 0, 0.5) than at Γ.", "On 72 k-points, with the screening and the empty bands cut off at 100 eV, G₀W₀'s gap is an unconverged 2.04 eV between the final edge states. Extrapolating the mesh, from 36 and 72 points, changes that by +0.01 eV. The DFT code's own correction for the incomplete basis, taken from two further runs on that finer mesh, one without it and one with it and with the program's own choice of bands and screening cutoff, changes it by +0.42 eV. The numerical error is about ±0.25 eV, mostly from the basis. The basis's share of that error isn't measured for this crystal, but is taken as 40% of the correction, and at least 0.25 eV.", "G₀W₀ more than doubles r²SCAN's gap, so it depends more than usual on that start. In our tests on 14 such crystals (with an extrapolated basis), a start from HSE06 gave 0.1 to 1.3 eV more, with a median of 0.45.", "The compact d levels of Cu converge very slowly with the basis in GW, so where they form a band edge, the gap rests on the DFT code's correction for that basis, and may be off by a few tenths of an eV.", "Spin–orbit coupling changes r²SCAN's gap by under 0.02 eV.", "As is usual, this G₀W₀ takes only the self-energy's diagonal, and linearises the quasiparticle equation. The weights Z are from the runs without the basis correction.", "The DFT code gives the quasiparticle levels and their correction for the basis, and our own scripts extrapolate them in k-points and interpolate them onto a denser mesh of k-points."]}, "run_times": {"this_property": ["G₀W₀@r²SCAN quasiparticle energies with their ground state, 2 runs (16 atoms, 608 bands, 100 eV screening cutoff): 19 s (36 k-points) and 32 s (72 k-points) on 16 vCPUs (AMD EPYC).", "r²SCAN single point with band energies (16 atoms, 36 k-points, bands at 15 k-points): 11 s on 4 vCPUs (AMD EPYC).", "G₀W₀@r²SCAN quasiparticle energies without the basis correction, with their ground state (16 atoms, 72 k-points, 608 bands, 100 eV screening cutoff): 1.8 min on 4 vCPUs (Intel Xeon).", "G₀W₀@r²SCAN quasiparticle energies with the basis correction, with their ground state (16 atoms, 72 k-points, 391 bands, 100 eV screening cutoff): 94 s on 4 vCPUs (Intel Xeon).", "r²SCAN+SOC single point with band energies (16 atoms, 36 k-points, with a search for the band edges over many further k-points): 14 s on 16 vCPUs (AMD EPYC).", "Together these used 32 vCPU-minutes."]}}